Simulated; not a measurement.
{"formula": "Hf4ZnGa10Al", "space_group": "P4mm", "property": "orbital make-up of the electronic states", "method": {"name": "r²SCAN, with Löwdin's projections of the states", "program": "our DFT code", "known_error": "In our tests on 61 crystals, our DFT code and VASP agreed within 0.05 eV on a centre and 1 point on a share nine times in ten, but another choice of orbitals often changes a share by 10 to 60% of itself, and typically moves a centre by 0.1 eV, or by 0.3 for an early metal's d and 0.7 for a metal's p."}, "notes": ["Our DFT code projects the states on free atoms' orbitals, made orthogonal by Löwdin's method, and our own script averages over energy, so counts and shares are approximate.", "A shell's centre is the mean energy of the middle 80% of its filled states, over all its element's atoms, and its marks are the means around their 10% and 90% points. Its count includes its share of the bonds, so a formally empty shell has one too.", "In our tests against measurement (in arXiv:1505.05245 and arXiv:2007.11150), r²SCAN put the d states of Zn and Cd 1.6 to 3.2 eV too high.", "Energies are from the Fermi level, and states are counted down to −17 eV. A shell may have gaps between its marks, so its centre is a mean and needn't be a level. Weight in a distant band can pull a mark far out, and the centre too.", "Densities of states are of both spins, and are converged to about 5%, except beside narrow peaks and in dips. Those at the Fermi level are averaged over about 0.1 eV, so beside a steep edge they take in its tail.", "The rest of the states lies in shells that aren't named, such as most elements' outer s, or in no orbital, as between the atoms. Most metals' empty p shells aren't projected on, so their neighbours' counts and shares take in part of that weight.", "These states are calculated without spin–orbit coupling, which would split Hf 5d."], "structure": {"cell": {"a": 3.942, "c": 17.108}, "sites": [["Hf", "1a", 0, 0, 0], ["Hf", "1a", 0, 0, 0.2357], ["Hf", "1b", 0.5, 0.5, 0.5007], ["Hf", "1b", 0.5, 0.5, 0.7364], ["Zn", "1a", 0, 0, 0.4955], ["Ga", "1a", 0, 0, 0.7388], ["Ga", "1b", 0.5, 0.5, 0.2473], ["Ga", "2c", 0.5, 0, 0.1175], ["Ga", "2c", 0.5, 0, 0.373], ["Ga", "2c", 0.5, 0, 0.6157], ["Ga", "2c", 0.5, 0, 0.8696], ["Al", "1b", 0.5, 0.5, 0.9936]], "relaxed_in": "r²SCAN", "starting_structure": "a calculated one, made by putting other elements into a structure from the Materials Project or the Crystallography Open Database and relaxing it with the learned potential PET-OMat"}, "values": {"filled_shells": {"Hf 5d": {"electrons_per_atom": 3.4, "centre_eV": -2.73, "lower_mark_eV": -6.9, "upper_mark_eV": -0.7}, "Zn 3d": {"electrons_per_atom": 9.9, "centre_eV": -7.66, "lower_mark_eV": -7.9, "upper_mark_eV": -7.2}, "Ga 4s": {"electrons_per_atom": 1.0, "centre_eV": -6.8, "lower_mark_eV": -10.4, "upper_mark_eV": -2.6}, "Ga 4p": {"electrons_per_atom": 2.1, "centre_eV": -4.05, "lower_mark_eV": -8.9, "upper_mark_eV": -1.2}, "Al 3p": {"electrons_per_atom": 1.9, "centre_eV": -4.42, "lower_mark_eV": -9.3, "upper_mark_eV": -1.4}}, "states_at_the_fermi_level_per_eV_per_atom": 0.21, "mean_states_per_eV_per_atom_in_ranges_from_the_fermi_level": {"−1.5 to 0 eV": 0.35, "−0.3 to 0 eV": 0.21, "0 to 0.3 eV": 0.24, "0 to 1.5 eV": 0.34}, "shares_at_the_fermi_level_percent": {"Hf 5d": 49, "Ga 4p": 31, "Ga 4s": 10, "Al 3p": 3, "the rest": 7}, "states_at_the_fermi_level_per_eV_per_atom_of_its_element": {"Hf 5d": 0.42, "Zn 3d": 0.01, "Ga 4s": 0.035, "Ga 4p": 0.11, "Al 3p": 0.092}}, "ground_state": {"method": "r²SCAN", "program": "our DFT code", "energy_above_hull_meV_per_atom": 24, "magnetic_order": "none"}, "notes_on_the_results": {"notes": ["Within 1.5 eV of the Fermi level the density of states, per eV and atom and averaged over about 0.1 eV, is highest (0.59) at the lower end of that range. Within 1.5 eV of the Fermi level it is lowest (0.21) at −0.20 eV."]}, "run_times": {"this_property": ["Our DFT code, r²SCAN single point with density of states (16 atoms, 243 k-points, 1,156-point k-mesh for the density of states): 94 s on 16 vCPUs (Intel Xeon)."]}}